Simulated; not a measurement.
{"formula": "Ba2CoRhO6", "space_group": "I4/mmm", "property": "relaxed structure and formation energy", "method": {"name": "r²SCAN+U (U = 2.3 eV on Co)", "program": "dft", "known_error": "On oxides and halides with a U in our tests, it missed measured formation enthalpies by 0.03 eV per atom and volumes by 1% on average. Its competing phases and elements may have used any of our builds. Put on one zero, their energies agreed within 0.13 meV per atom in nine of ten, but about one magnetic run in fifty ended in another state."}, "notes": ["A learned potential took the relaxation's first steps, and DFT finished it. No distortion of lower symmetry was looked for, except any that an order of spins or orbitals brings, so the crystal may be unstable against one.", "The hull is built from a list of measured and predicted phases of these elements, in the same method. Most of those were relaxed by a learned potential and then loosely by DFT, which in a few left the potential's cell as it was.", "The energies of the metals with a U, and of O₂, F₂ and Cl₂, each have a shift that is fitted to measured formation enthalpies.", "The states at the Fermi level are averaged over about 0.1 eV.", "A label such as O1 counts that element's sites, in the structure's order.", "The formation energy is relative to bcc Ba, Co's fitted energy, fcc Rh and O₂'s fitted energy.", "Our list of phases has no other structure of this formula, so none was compared.", "The calculation leaves out spin–orbit coupling, which is strong on Rh, and can change or remove the moments, and with them the order and any gap.", "r²SCAN+U can choose the wrong magnetic order, or give one to a crystal that really has none."], "caution": "Some of these results are doubtful; see the notes after them.", "structure": {"cell": {"a": 5.738, "c": 7.797}, "sites": [["Ba", "4d", 0, 0.5, 0.25], ["Co", "2a", 0, 0, 0], ["Rh", "2b", 0, 0, 0.5], ["O", "4e", 0, 0, 0.2438], ["O", "8h", 0.2586, 0.2586, 0]], "relaxed_in": "r²SCAN+U (U = 2.3 eV on Co)", "before_relaxation": {"source": "a calculated one from the Alexandria database", "space_group": "I4/mmm", "cell": {"a": 5.827, "c": 7.867}, "sites": [["Ba", "4d", 0, 0.5, 0.25], ["Co", "2a", 0, 0, 0], ["Rh", "2b", 0, 0, 0.5], ["O", "4e", 0, 0, 0.2422], ["O", "8h", 0.2577, 0.2577, 0]]}}, "values": {"formation_energy_eV_per_atom": -1.926, "energy_above_hull_meV_per_atom": 29, "band_gap_eV": 0.0, "states_at_fermi_level_per_eV_per_atom": 0.27, "unenhanced_sommerfeld_coefficient_mJ_per_K2_per_mol_of_atoms": 0.63, "density_g_per_cm3": 6.89, "volume_Å3_per_atom": 12.84, "magnetic_order": "ferromagnetic", "kind_of_order_is_decided_in_this_method": false, "net_moment_μB_per_formula_unit": 6.0, "dimensions_of_bonding": 3, "is_polar": false, "nearest_neighbours_Å": {"Co–O": 1.9, "Rh–O": 1.96, "Ba–O": 2.81}, "neighbours": {"Ba": "12 O (8 at 2.81 and 4 at 2.87 Å) [BaO₁₂ cuboctahedron]", "Co": "6 O (2 at 1.90 and 4 at 2.10 Å) [CoO₆ octahedron, uneven bonds]", "Rh": "6 O (4 at 1.96 and 2 at 2.00 Å) [RhO₆ octahedron]", "O1": "1 Co at 1.90 Å, 1 Rh at 2.00 Å (Co–O–Rh 180°) and 4 Ba at 2.87 Å", "O2": "1 Rh at 1.96 Å, 1 Co at 2.10 Å (Rh–O–Co 180°) and 4 Ba at 2.81 Å"}, "shortest_distances_of_other_pairs_Å": {"Ba–Co": 3.47, "Ba–Rh": 3.47, "Ba–Ba": 3.9, "Co–Rh": 3.9}, "lowest_mixture_of_other_formulas": [{"formula": "BaCoO3", "space_group": "P6_3/mmc", "share_of_atoms": 0.5, "formation_energy_eV_per_atom": -1.956, "structure_is_from": "the Materials Project"}, {"formula": "BaRhO3", "space_group": "Pnma", "share_of_atoms": 0.5, "formation_energy_eV_per_atom": -1.953, "structure_is_from": "our own calculations"}], "energy_above_that_mixture_meV_per_atom": 29}, "notes_on_the_results": {"notes": ["Through its 12 O, Ba shares faces with 6 Ba, 4 Co and 4 Rh, and corners with 12 Ba. Through its 6 O, Co shares faces with 8 Ba, and corners with 6 Rh. Through its 6 O, Rh shares faces with 8 Ba, and corners with 6 Co.", "The Co and Rh ions lie on a symmetry axis and, by a rough count from the net moment, may have their d level partly filled, and no run started from a Jahn–Teller distortion that alternates from ion to ion. So r²SCAN+U could have missed a gap that needs such a distortion, or an order of the orbitals or charges.", "Occupations of the d shells' natural orbitals, out of 1 for each spin, with U = 2.3 eV on Co: Co, majority 1.00 × 3, 0.98, 0.97 and minority 0.98, 0.32 × 2, 0.28, 0.15.", "The electrons with a U may settle in several states, and this is the lowest that a search found in this cell.", "It has no gap, as the valence and conduction bands overlap, by at least 0.65 eV.", "The crystal comes out as a metal with its U, which suits insulators: a U favours moments, and an order of charges or orbitals that would open a gap can be missed."]}, "run_times": {"relaxation_and_ground_state": ["The learned potential PET-OMat, first guess at the structure, which DFT may not use (10 atoms): 8 s on 4 vCPUs (AMD EPYC).", "r²SCAN+U single point, 15 runs: from 8 s (10 atoms, 75 k-points, spin-polarised) to 24 s (20 atoms, 72 k-points, spin-polarised, light settings) on 4 vCPUs (AMD EPYC), summing to 3.2 min.", "r²SCAN+U single point, 6 runs (spin-polarised): from 14 s (10 atoms, 9×9×9 k-mesh) to 1.7 min (40 atoms, 256 k-points) on 16 vCPUs (AMD EPYC), summing to 4.0 min.", "r²SCAN+U search for the lowest filling of the orbitals, 2 runs (10 atoms, 3×3×3 k-mesh, spin-polarised, light settings): 6 to 11 s each on 4 vCPUs (AMD EPYC).", "r²SCAN+U relaxation, 4 runs (spin-polarised): from 13 s (10 atoms, 7×7×7 k-mesh, 6 steps) to 1.9 min (40 atoms, 256 k-points, 6 steps) on 16 vCPUs (AMD EPYC), summing to 4.2 min.", "r²SCAN+U single point with band energies, 5 runs (10 atoms, 1,024 k-points, spin-polarised): from 14 s (bands at 7 k-points) to 33 s (bands at 486 k-points) on 16 vCPUs (AMD EPYC), summing to 98 s.", "Together these used 2.9 vCPU-hours."]}}